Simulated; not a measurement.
{"formula": "MnO2", "space_group": "Pbcn", "property": "effective masses", "method": {"name": "r²SCAN+U without spin–orbit coupling or phonons, as the bare bands' conductivity masses, averaged over each edge's carriers at 300 K", "program": "The DFT code and BoltzTraP2 26.3.1", "known_error": "We have no test on magnets, whose masses depend strongly on the functional and the U."}, "notes": ["A carrier's mass is the harmonic mean over directions.", "The distance to the next band is the least at one k-point, among the states within 0.1 eV of the edge.", "The moments are held in their order, which a real crystal may have lost at 300 K. Another order, even of nearly the same energy, can halve or double a heavy mass.", "These masses can depend strongly on the U, and with the same U two codes differed by a quarter in one of our tests. Real carriers in such a crystal may hop as small polarons, which are left out.", "Coordinates of k are in the reciprocal axes of the conventional cell.", "The remaining notes are on the crystal's structure and ground state.", "In our tests on oxides, the gap in r²SCAN with a U missed measured ones by 0.5 eV on average, and was about as often too wide as too narrow.", "r²SCAN+U can choose the wrong magnetic order, or give one to a crystal that really has none."], "caution": "Some of these results are doubtful; see the notes after them.", "values": {"electron_mass_mₑ": 1.1, "electron_masses_by_direction_mₑ": {"along b": 0.83, "along a": 0.85, "along c": 2.4}, "electron_density_of_states_mass_mₑ": 1.9, "effective_density_of_conduction_states_at_300_K_per_cm3": 6.4e+19, "conduction_bottom_at": "near k = (0.06, 0, 0.19)", "distance_to_the_next_conduction_band_of_its_spin_eV": 0.18, "hole_mass_mₑ": 2.0, "hole_masses_by_direction_mₑ": {"along a": 1.3, "along b": 2.6, "along c": 2.9}, "hole_density_of_states_mass_mₑ": 2.1, "effective_density_of_valence_states_at_300_K_per_cm3": 7.4e+19, "valence_top_at": "zone-boundary point k = (0.5, 0.5, 0)", "distance_to_the_next_valence_band_of_its_spin_eV": 0.47}, "structure": {"cell": {"a": 4.285, "b": 5.309, "c": 4.81}, "sites": [["Mn", "4c", 0, 0.1419, 0.25], ["O", "8d", 0.2336, 0.114, 0.5791]], "relaxed_in": "r²SCAN+U (U = 1.7 eV on Mn)", "starting_structure": "a calculated one from the Open Quantum Materials Database"}, "ground_state": {"method": "r²SCAN+U", "program": "dft", "energy_above_hull_meV_per_atom": 18, "magnetic_order": "antiferromagnetic"}, "notes_on_the_results": {"notes": ["The conduction band comes within 0.02 eV of its bottom at a point near k = (0.04, 0, 0.19) too.", "The gap of these bands, 1.21 eV, is well under HSE06's, 2.31, but HSE06 can overstate the gaps of such compounds, so either may be the nearer.", "The remaining notes are on the crystal's structure and ground state.", "The crystal lies 18 meV per atom above another structure of this formula, a measured one (COD 1514234) in space group P4_2/mnm."]}, "run_times": {"this_property": ["r²SCAN+U single point with band energies, 6 runs (12 atoms, 360 k-points, spin-polarised): from 8 s (bands at 1 k-point) to 49 s (bands at 263 k-points) on 16 vCPUs, summing to 1.9 min.", "BoltzTraP2, band interpolation and Boltzmann transport (12 atoms, 10 bands, 654 irreducible k-points): 17 s on 4 vCPUs (AMD EPYC).", "Together these used 32 vCPU-minutes."]}}